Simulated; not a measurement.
{"formula": "PdAg", "space_group": "Pmmn", "property": "orbital make-up of the electronic states", "method": {"name": "r²SCAN, with Löwdin's projections of the states", "program": "our DFT code", "known_error": "In our tests on 61 crystals, our DFT code and VASP agreed within 0.05 eV on a centre and 1 point on a share nine times in ten, but another choice of orbitals often changes a share by 10 to 60% of itself, and typically moves a centre by 0.1 eV, or by 0.3 for an early metal's d and 0.7 for a metal's p."}, "notes": ["Our DFT code projects the states on free atoms' orbitals, made orthogonal by Löwdin's method, and our own script averages over energy, so counts and shares are approximate.", "A shell's centre is the mean energy of the middle 80% of its filled states, over all its element's atoms, and its marks are the means around their 10% and 90% points. Its count includes its share of the bonds, so a formally empty shell has one too.", "Energies are from the Fermi level, and states are counted down to −12 eV. A shell may have gaps between its marks, so its centre is a mean and needn't be a level. Weight in a distant band can pull a mark far out, and the centre too.", "Densities of states are of both spins, and are converged to about 5%, except beside narrow peaks and in dips. Those at the Fermi level are averaged over about 0.1 eV, so beside a steep edge they take in its tail.", "The rest of the states lies in shells that aren't named, such as most elements' outer s, or in no orbital, as between the atoms. Most metals' empty p shells aren't projected on, so their neighbours' counts and shares take in part of that weight."], "values": {"filled_shells": {"Pd 4d": {"electrons_per_atom": 9.5, "centre_eV": -2.02, "lower_mark_eV": -4.3, "upper_mark_eV": -0.5}, "Ag 4d": {"electrons_per_atom": 9.9, "centre_eV": -4.35, "lower_mark_eV": -5.6, "upper_mark_eV": -2.4}}, "states_at_the_fermi_level_per_eV_per_atom": 0.36, "mean_states_per_eV_per_atom_in_ranges_from_the_fermi_level": {"−1.5 to 0 eV": 1.43, "−0.3 to 0 eV": 0.76, "0 to 0.3 eV": 0.29, "0 to 1.5 eV": 0.27}, "shares_at_the_fermi_level_percent": {"Pd 4d": 63, "Ag 4d": 6, "the rest": 31}, "states_at_the_fermi_level_per_eV_per_atom_of_its_element": {"Pd 4d": 0.45, "Ag 4d": 0.043}}, "structure": {"origin_choice": 2, "cell": {"a": 2.826, "b": 4.008, "c": 5.649}, "sites": [["Pd", "2a", 0.25, 0.25, 0.1216], ["Ag", "2a", 0.25, 0.25, 0.6294]], "relaxed_in": "r²SCAN", "starting_structure": "a calculated one from the Alexandria database"}, "ground_state": {"method": "r²SCAN", "program": "our DFT code", "energy_above_hull_meV_per_atom": 12, "magnetic_order": "none"}, "notes_on_the_results": {"notes": ["Within 1.5 eV of the Fermi level the density of states, per eV and atom and averaged over about 0.1 eV, is highest (1.91) at −1.35 eV. Within 1.5 eV of the Fermi level it is lowest (0.25) at the upper end of that range.", "The remaining notes are on the crystal's structure and ground state.", "The crystal lies 12 meV per atom above another structure of this formula, one from the Materials Project in space group R-3m."]}, "run_times": {"this_property": ["Our DFT code, r²SCAN single point with density of states (4 atoms, 819 k-points, 4,416-point k-mesh for the density of states): 53 s on 4 vCPUs (Intel Xeon)."]}}